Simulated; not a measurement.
{"formula": "Ga2O3", "space_group": "R-3c", "property": "a dopant's or impurity's charge states, levels and formation energy", "of": {"defect": "Sn on Ga's site"}, "series": ["Guests on Ga's site in Ga2O3 (R-3c)", "Sn on Ga's site in different crystals"], "results": {"r²SCAN": {"method": {"name": "r²SCAN supercell at one k-point, searched from several starting structures in PBEsol, corrected for its size, and set against HSE06's band edges, with the energies of the states that are stable or nearly so from a larger supercell of 190 atoms", "program": "VASP 6.6.1 for the supercells and the alignment of the band edges, and our DFT code for the host's permittivities, gap in HSE06 and competing phases, with our own scripts for the search, the relaxations and the size correction", "known_error": "As it's run here, 16 levels of single donors were 0.12 eV from measured ones on average, or 39% of their mean depth. It gave no value for 4 more, which may be the harder ones. The tests of the method as it's run here weren't blind: the calculation, and our rules for which values count, were refined after results on those cases had been seen, though nothing was fitted to them. With earlier builds and no larger supercell, a blind test missed our pass mark on 20 donors, whose depths were 0.15 eV from measured ones on average (75% of the mean depth). Formation energies were checked only for 8 interstitial 3d metals in Si, and were 0.43 eV (16%) from measured ones on average, and mostly too low.", "formation_energies": "They are VASP's, all lowered by 0.09 eV, which is our DFT code's difference from it on single points at a charge of +1, each with its own elements. That is because VASP's PAW files here are lighter."}, "values": {"host_band_gap_in_HSE06_eV": 4.64, "stable_charges": [1, 0], "transition_levels": [{"charges": "+1/0", "rests_on": "a hydrogen-like model with r²SCAN's band mass", "above_valence_band_eV": 4.62, "below_conduction_band_eV": 0.02, "kind": "shallow donor"}], "formation_energy_with_fermi_level_at_valence_band_top_eV": {"+1": -2.81, "0": 1.81}, "formation_energy_with_fermi_level_in_mid_gap_eV": -0.49, "growth_for_these_energies": {"favours_the_defect": "most", "chemical_potentials_from_elements_at_0_K_eV": {"Sn": 0.0, "Ga": -0.93}, "in_equilibrium_with": ["elemental Sn", "solid Ga₄SnO₈ (structure by analogy)"]}}, "bader_charges": {"method": "Bader's partition of r²SCAN's density in our DFT code, on VASP's structures and spins, in units of e. They are usually much smaller than formal charges.", "by_the_cell's_charge": {"+1": {"guest": 2.58, "atom_that_it_replaces": 2.01, "nearest_neighbours": [{"element": "O", "count": 6, "mean_charge": -1.33, "in_the_perfect_crystal": -1.34}]}}}, "second_code": {"method": "Our DFT code repeated the stable states in r²SCAN as single points on VASP's structures and spins, with its own PAW files and its own energies of the elements. It then searched each for a lower electronic state, with the spin free and the atoms held. The structures, the band edges, any change in a larger supercell and any hydrogen-like estimate are taken from the first calculation, so those aren't checked.", "formation_energy_from_the_elements_in_mid_gap": {"VASP_eV": 0.53, "dft_eV": 0.44, "difference_as_percent": -16.9}, "search_by_charge": {"+1": "It found no state more than 0.05 eV lower."}}}, "HSE06": {"method": {"name": "HSE06 supercell at one k-point, with the atoms relaxed from where r²SCAN left them after a search in PBEsol, and corrected for its size, with r²SCAN's changes of energy in a larger supercell of 190 atoms", "program": "Our DFT code, after the semilocal runs in VASP 6.6.1, with our own scripts for the search, the relaxations and the size correction", "known_error": "As it's run here, 19 levels of single donors were 0.10 eV from measured ones on average, or 32% of their mean depth. It gave no value for 1 more, which may be the harder ones. The tests of the method as it's run here weren't blind: the calculation, and our rules for which values count, were refined after results on those cases had been seen, though nothing was fitted to them. With an earlier build of VASP, no larger supercell and the atoms held, a blind test missed our pass mark on 20 donors, whose depths were 0.13 eV from measured ones on average (59% of the mean depth)."}, "values": {"host_band_gap_eV": 4.64, "stable_charges": [1, 0], "transition_levels": [{"charges": "+1/0", "rests_on": "a hydrogen-like model with r²SCAN's band mass", "above_valence_band_eV": 4.62, "below_conduction_band_eV": 0.02, "kind": "shallow donor"}]}}, "DD-RSH-CAM": {"method": {"name": "DD-RSH-CAM supercell at one k-point, with the atoms relaxed from where r²SCAN left them after a search in PBEsol, and corrected for its size, with r²SCAN's changes of energy in a larger supercell of 190 atoms", "program": "Our DFT code, after the semilocal runs in VASP 6.6.1, with our own scripts for the search, the relaxations and the size correction", "known_error": "As it's run here, 20 levels of single donors were 0.15 eV from measured ones on average, or 50% of their mean depth, and mostly too deep. The tests of the method as it's run here weren't blind: the calculation, and our rules for which values count, were refined after results on those cases had been seen, though nothing was fitted to them. With an earlier build of VASP, no larger supercell and the atoms held, a blind test missed our pass mark on 17 donors, whose depths were 0.19 eV from measured ones on average (79% of the mean depth)."}, "values": {"host_band_gap_eV": 5.89, "stable_charges": [1, 0], "transition_levels": [{"charges": "+1/0", "rests_on": "a hydrogen-like model with r²SCAN's band mass", "above_valence_band_eV": 5.87, "below_conduction_band_eV": 0.02, "kind": "shallow donor"}]}}}, "agreement": "The functionals r²SCAN, HSE06 and DD-RSH-CAM agree that this defect can turn positive (a donor level), and that it is stable at a charge of +1 and 0. A level counts here however deep it is, and needn't dope the crystal. The one level that can be compared is (+1/0): r²SCAN, HSE06 and DD-RSH-CAM make it shallow by the same hydrogen-like model, and differ by under 1% of the gap. These results aren't independent: the hybrids start from r²SCAN's structures and spins, or from each other's, and try no other charge, and r²SCAN takes HSE06's band edges.", "formation_energy_from_the_elements_in_mid_gap": {"about": "The guest comes from its element at 0 K, and any atom that it replaces returns to its own, so no compound limits their chemical potentials. The Fermi level is in the middle of HSE06's gap, and each method has its own lowest charge there. The elements have r²SCAN's structures and magnetic orders in each method, but for weak moments and moves worth under 0.05 eV, and any change that r²SCAN found in a larger supercell is added in each. Unless it's noted otherwise, the r²SCAN and rev-vdW-DF2 values are VASP's, shifted by our DFT code's difference from it on single points in r²SCAN. The HSE06 value comes from the same code and supercells as its levels, with no dispersion forces. The rev-vdW-DF2 value comes from single points in VASP on r²SCAN's structures and spins, at each charge within 0.5 eV of the lowest in r²SCAN. HSE06's and rev-vdW-DF2's formation energies haven't been checked against measurements.", "r²SCAN": {"program": "VASP, shifted towards our DFT code", "charge": 1, "energy_eV": 0.44}, "HSE06": {"program": "our DFT code", "charge": 1, "energy_eV": 0.54, "by_charge_with_fermi_level_at_valence_band_top_eV": {"+1": -1.78}}, "rev-vdW-DF2": {"program": "VASP, shifted towards our DFT code", "charge": 1, "energy_eV": 0.52}, "agreement": {"on_the_sign": "they agree", "spread_eV": 0.1, "spread_as_percent_of_the_mean_size": 20}}, "explaining_quantities": {"about": "These are for the first supercell, and the charges that came out stable, except those whose energy is only an estimate. Each functional relaxes from the last one's structure, and stops once it's predicted to gain under 8 meV more (16 in r²SCAN, after its first step), so distances may be a few hundredths of an Å off its own minimum, or still the last one's. One k-point can split bonds that should be equal, by as much as 6% for a soft centre in a narrow gap, and so a splitting of that size doesn't show a real distortion. A guest's move off its site may be false too. Orbitals are Kohn–Sham ones at the supercell's one k-point, which misses the band edges, and count from that functional's own valence-band top with no correction for the cell's charge, so they aren't transition levels. The nearest atoms needn't all be bonded.", "host_band_edges_on_r²SCAN's_structure_with_the_mean_potentials_aligned": {"r²SCAN": {"valence_band_top_eV": 0.0, "conduction_band_bottom_eV": 3.54}, "HSE06": {"valence_band_top_eV": -0.8, "conduction_band_bottom_eV": 3.83}}, "host_static_permittivity_in_r²SCAN_principal_values": [12.3, 12.3, 18.1], "r²SCAN": {"moments_and_shares": "within VASP's atomic spheres", "nearest_atoms_of_the_replaced_atom_Å": {"O": [1.93, 1.93, 1.93, 2.07, 2.07, 2.07]}, "by_charge": {"+1": {"nearest_atoms_Å": {"O": [2.01, 2.01, 2.01, 2.1, 2.1, 2.1]}, "guest_off_its_site_Å": 0.02, "largest_move_of_a_host_atom_Å": 0.09, "the_cell's_moment_μB": 0, "highest_filled_orbital": {"eV": -0.15, "percent_on_the_guest": 0}, "lowest_empty_orbital": {"eV": 4.56, "percent_on_the_guest": 6}}}}, "HSE06": {"moments_and_shares": "Hirshfeld's and Voronoi's, in our DFT code", "nearest_atoms_of_the_replaced_atom_Å": {"O": [1.93, 1.93, 1.93, 2.07, 2.07, 2.07]}, "by_charge": {"+1": {"nearest_atoms_Å": {"O": [1.99, 2.0, 2.0, 2.09, 2.09, 2.09]}, "guest_off_its_site_Å": 0.02, "largest_move_of_a_host_atom_Å": 0.1, "the_cell's_moment_μB": 0, "highest_filled_orbital": {"eV": -0.16, "percent_on_the_guest": 0}, "lowest_empty_orbital": {"eV": 5.69, "percent_on_the_guest": 4}}}}, "DD-RSH-CAM": {"moments_and_shares": "Hirshfeld's and Voronoi's, in our DFT code", "nearest_atoms_of_the_replaced_atom_Å": {"O": [1.93, 1.93, 1.93, 2.07, 2.07, 2.07]}, "by_charge": {"+1": {"nearest_atoms_Å": {"O": [1.99, 1.99, 1.99, 2.08, 2.08, 2.08]}, "guest_off_its_site_Å": 0.02, "largest_move_of_a_host_atom_Å": 0.1, "the_cell's_moment_μB": 0, "highest_filled_orbital": {"eV": -0.17, "percent_on_the_guest": 0}, "lowest_empty_orbital": {"eV": 7.01, "percent_on_the_guest": 4}}}}}, "structure": {"host": {"relaxed_in": "r²SCAN", "relaxed_by": "our DFT code", "cell": {"a": 4.986, "c": 13.444}, "sites": [["Ga", "12c", 0, 0, 0.1446], ["O", "18e", 0.3036, 0, 0.25]], "starting_structure": "a measured one from the Crystallography Open Database"}, "defect_in_r²SCAN": {"supercell_vectors_Å": [[-4.986, -8.635, 0.0], [-9.971, 0.0, 0.0], [-4.986, -2.878, -8.962]], "the_16_nearest_atoms_from_the_guest_by_charge_Å": {"+1": [["O", 0.81, -1.63, -0.86], ["O", -1.81, 0.12, -0.86], ["O", 1.01, 1.51, -0.86], ["O", -0.8, 1.32, 1.42], ["O", 1.54, 0.03, 1.42], ["O", -0.74, -1.35, 1.42], ["Ga", 0.0, 0.0, 2.9], ["Ga", 0.01, -2.96, 0.59], ["Ga", -2.56, 1.48, 0.59], ["Ga", 2.56, 1.48, 0.58], ["O", -1.5, -2.87, -0.84], ["O", 3.24, 0.14, -0.84], ["O", -1.73, 2.74, -0.84], ["Ga", 2.54, -1.44, -1.7], ["Ga", -2.52, -1.48, -1.7], ["Ga", -0.02, 2.92, -1.7]]}}}, "notes": {"on all the methods": ["Charges from +1 to −1 were calculated, in a supercell of 80 atoms whose images lie 10.0 Å apart. There, at one mean-value k-point, away from Γ, VASP relaxed 17 defect structures with PBEsol, and then, with r²SCAN, the best at each charge that the defect held. A relaxation stops, often at its first step in the second functional, once it is predicted to gain under 4 meV more in the first or 8 meV in the second (16 after its first step), and that gain is counted. One that runs out of steps may have up to 50 meV left. The size correction (after Kumagai and Oba) uses a static permittivity of 12.3 to 18.1 by axis. Of the structures in PBEsol, 4 began from random distortions, at a charge of +1. Where PBEsol left other forms near the best there, the lowest few were relaxed in r²SCAN too. That stage found no clearly lower state that is counted.", "At a charge of −1 the extra electrons spread widely from each of the search's usual starting structures that settled in PBEsol, whose conduction band lies too low. So four distorted starting structures were relaxed again at a k-point where that band lies 0.93 eV higher. The lowest structure that kept those electrons localised was relaxed in r²SCAN at the usual k-point, and kept them there too.", "Only the nearest neighbours are listed, so longer bonds may be left out.", "Every value leaves out spin–orbit coupling, which in r²SCAN hardly changes the host's gap.", "The host was relaxed with its symmetry kept. On a coarser k-mesh that both codes took, VASP's gap with the supercell's PAW files differs from our DFT code's in HSE06 by −0.019 eV (−0.4%), and in DD-RSH-CAM by −0.041 eV (−0.7%). The conduction-band bottom is set by our DFT code's gap, so depths below it from VASP's cells would change by as much against VASP's own.", "DD-RSH-CAM's share of exact exchange comes from the electronic permittivity in r²SCAN, and wasn't made self-consistent. Fitted to the screening in the random-phase approximation on r²SCAN's bands, its inverse range is 1.53 Å⁻¹.", "The search can still miss a lower structure. In 91 settled defects of a random sample, twelve further random starting structures at each charge that they held lowered the least energy at some Fermi level by over 0.1 eV in 11, in r²SCAN's first supercell. The median of those falls was 0.4 eV (17% of the gap), and the largest 1.9 eV. Counting unstable charges too, 27 of 424 states fell by over 0.1 eV. This record's values include no such further random structures.", "To scale any error here, 0.1 eV is 2.2% of this crystal's gap in HSE06. The tests and other runs of ours that the methods' notes cite mostly used earlier builds of the programs."], "on r²SCAN": ["Aligned by the mean electrostatic potential, HSE06's valence-band top lies 0.80 eV below r²SCAN's, and its conduction-band bottom 0.29 eV above r²SCAN's, whose gap is 3.54 eV with the supercell's settings. Unless it is said below, a deep level stays put while those edges move, so its depth changes by that edge's shift.", "With r²SCAN, VASP also relaxed the states that are stable or nearly so in a larger supercell, of 190 atoms whose images lie 13.3 Å apart, and corrected them likewise. That changed their energies by −0.01 eV at +1. The results include those changes, while the structures are the first cell's. Any other charge takes the change of the nearest one that was repeated. Counting from the valence-band top, the first cell alone gave (+1/0) shallow, about 0.018 eV from the conduction-band bottom by a hydrogen-like model.", "The level (+1/0) is shallow: no deeper state of its electron was found by a search that began in PBEsol, and a hydrogen-like model with a calculated band mass of 0.26 free-electron masses binds it by roughly 0.018 eV.", "At a charge of +1, it has 6 O at 2.01 to 2.10 Å, where Ga had 6 O at 1.93 to 2.07 Å.", "With the Fermi level at the valence-band top, the formation energy is 7.71 eV at a charge of −1. By these runs that charge is never stable, and in a larger cell the defect may not keep it.", "O₂ is taken as no richer than at 1000 K and 1 bar, and all else is at 0 K. With the Fermi level less than 2.81 eV above the valence-band top its energy is below zero, so it would form until it had pushed the Fermi level back.", "HSE06 often makes so wide a gap too narrow, by a few tenths of an eV or, in the widest, by over 2 eV, so levels may lie further from one edge or both than is given, and one just inside the true gap may be missed. The edges' error also passes into the formation energies of charged states, and of those with a shallow or localised carrier.", "The chemical potentials rest on energies at 0 K in r²SCAN, by our DFT code, of the elements, the host and any competing phases, each relaxed within its symmetry and searched for lower magnetic states in small cells. Those phases were picked from lists of known and predicted crystals by earlier calculations and learned potentials' estimates, so one may have been missed. Unmeasured cells that seem to be only the host with a little of the guest weren't counted.", "The potentials depend on a compound of which our lists have no measured structure. If it isn't really so stable, the defect would usually cost less."], "on HSE06": ["Our DFT code then relaxed the perfect cell and three of the defect's structures in HSE06, on the same lattice. The perfect cell's atoms hardly moved. The valence-band top and the gap of 4.64 eV are HSE06's by our DFT code for the crystal's own cell, whose atoms were relaxed likewise, but on a k-mesh and with its symmetry kept. That hardly changed the gap.", "At each structure's end our DFT code searched for a lower electronic state, with the net spin free. The atoms were held in that search, so it can miss a state that is lower only once they have moved. For the states that count it found none more than 0.03 eV lower.", "With r²SCAN, VASP also relaxed the states that are stable or nearly so in a larger supercell, of 190 atoms whose images lie 13.3 Å apart, and corrected them likewise. That changed their energies by −0.01 eV at +1. HSE06 wasn't run in that cell, and its energies at those charges are given the same changes. Any other charge takes the change of the nearest one that was repeated.", "As the Fermi level rises through the gap, the defect's charge goes from +1 to 0. (+1/0) is shallow: no deeper state of its electron was found, and a hydrogen-like model with a calculated band mass of 0.26 free-electron masses binds it by roughly 0.018 eV. No negative state was found to be stable in the gap.", "Counting from the valence-band top, the study from r²SCAN's energies, in the same gap, has (+1/0) shallow, about 0.018 eV from the conduction-band bottom by a hydrogen-like model.", "At a charge of +1, it has 6 O at 1.99 to 2.09 Å, where Ga had 6 O at 1.93 to 2.07 Å.", "The defect's own relaxation in HSE06 gained 0.02 eV at +1, 0.02 eV at 0 and 0.03 eV at −1.", "A shallow level's depth isn't the hybrid's own, since the model takes the mass and permittivity that the study in r²SCAN used. HSE06 often makes so wide a gap too narrow, by a few tenths of an eV or, in the widest, by over 2 eV, so levels may lie further from one edge or both than is given, and one just inside the true gap may be missed."], "on DD-RSH-CAM": ["Our DFT code then relaxed the perfect cell and three of the defect's structures in DD-RSH-CAM, on the same lattice. The perfect cell's atoms moved by up to 0.01 Å, which gained 0.00 eV, and the defect's structures were given the same moves beforehand. The valence-band top and the gap of 5.89 eV are DD-RSH-CAM's by our DFT code for the crystal's own cell, whose atoms were relaxed likewise, but on a k-mesh and with its symmetry kept. That hardly changed the gap. DD-RSH-CAM's share of exact exchange falls from 100% at short range to 25% at long range, which is the inverse of the crystal's electronic permittivity, and is half way between at 0.3 Å.", "At each structure's end our DFT code searched for a lower electronic state, with the net spin free. The atoms were held in that search, so it can miss a state that is lower only once they have moved. For the states that count it found none more than 0.03 eV lower.", "With r²SCAN, VASP also relaxed the states that are stable or nearly so in a larger supercell, of 190 atoms whose images lie 13.3 Å apart, and corrected them likewise. That changed their energies by −0.01 eV at +1. DD-RSH-CAM wasn't run in that cell, and its energies at those charges are given the same changes. Any other charge takes the change of the nearest one that was repeated.", "As the Fermi level rises through the gap, the defect's charge goes from +1 to 0. (+1/0) is shallow: no deeper state of its electron was found, and a hydrogen-like model with a calculated band mass of 0.26 free-electron masses binds it by roughly 0.018 eV. No negative state was found to be stable in the gap (though the crossing (+1/−1) lies only 0.31 eV inside the conduction band).", "Counting from the valence-band top, the study from r²SCAN's energies, in HSE06's gap of 4.6 eV, has (+1/0) shallow, about 0.018 eV from the conduction-band bottom by a hydrogen-like model.", "At a charge of +1, it has 6 O at 1.99 to 2.08 Å, where Ga had 6 O at 1.93 to 2.07 Å.", "The defect's own relaxation in DD-RSH-CAM gained 0.03 eV at +1, 0.02 eV at 0 and 0.05 eV at −1.", "A shallow level's depth isn't the hybrid's own, since the model takes the mass and permittivity that the study in r²SCAN used. In our tests on oxides of Zn, Cd or main-group metals, DD-RSH-CAM's gap was usually wider than the measured one, in nine of them by 0.7 eV on average. So this gap may be too wide, and levels may lie nearer one edge or both than is given."]}, "run_times": ["HSE06 single point, with a search for lower states, in our DFT code (80 atoms): 212 s on 8 vCPUs (AMD EPYC).", "HSE06 relaxation, with a search for lower states, in our DFT code (80 atoms): 111 s on 8 vCPUs (AMD EPYC).", "HSE06 band edges of the host in our DFT code (10 atoms): 11 s on 16 vCPUs (AMD EPYC).", "HSE06 relaxation of the host's own cell in our DFT code (10 atoms): 19 s on 8 vCPUs (AMD EPYC).", "HSE06 relaxation, with a search for lower states, in our DFT code, 3 runs (80 atoms): 13 to 16 s each on one H200.", "DD-RSH-CAM single point, with a search for lower states, in our DFT code (80 atoms): 341 s on 8 vCPUs (AMD EPYC).", "DD-RSH-CAM relaxation, with a search for lower states, in our DFT code (80 atoms): 235 s on 8 vCPUs (AMD EPYC).", "DD-RSH-CAM band edges of the host in our DFT code (10 atoms): 16 s on 16 vCPUs (AMD EPYC).", "DD-RSH-CAM relaxation of the host's own cell in our DFT code (10 atoms): 51 s on 8 vCPUs (AMD EPYC).", "DD-RSH-CAM band edges of the host in our DFT code (10 atoms): 34 s on 8 vCPUs (AMD EPYC).", "DD-RSH-CAM relaxation, with a search for lower states, in our DFT code, 3 runs (80 atoms): 23 to 28 s each on one H200.", "HSE06 single point of a reference in our DFT code, 2 runs (2 to 4 atoms): 22 to 37 s each on 8 vCPUs (AMD EPYC).", "r²SCAN single point, with a search for lower states, in our DFT code, 2 runs (80 atoms): 31 to 33 s each on 8 vCPUs (AMD EPYC).", "r²SCAN single point of a reference in our DFT code, 2 runs (2 to 4 atoms): 3 to 4 s each on 8 vCPUs (AMD EPYC)."]}